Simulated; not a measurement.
{"formula": "AgSnAsTe3", "space_group": "P2_1/m", "property": "orbital make-up of the electronic states", "method": {"name": "r²SCAN+rVV10, with Löwdin's projections of the states", "program": "our DFT code", "known_error": "In our tests on 61 crystals, our DFT code and VASP agreed within 0.05 eV on a centre and 1 point on a share nine times in ten, but another choice of orbitals often changes a share by 10 to 60% of itself, and typically moves a centre by 0.1 eV, or by 0.3 for an early metal's d and 0.7 for a metal's p."}, "notes": ["Our DFT code projects the states on free atoms' orbitals, made orthogonal by Löwdin's method, and our own script averages over energy, so counts and shares are approximate.", "A shell's centre is the mean energy of the middle 80% of its filled states, over all its element's atoms, and its marks are the means around their 10% and 90% points. Its count includes its share of the bonds, so a formally empty shell has one too.", "Energies are from the valence-band top, and states are counted down to −12 eV, or −17 for Sn 5s, Sn 5p, As 4s, As 4p, Te 5s and Te 5p. A shell may have gaps between its marks, so its centre is a mean and needn't be a level. Weight in a distant band can pull a mark far out, and the centre too.", "The shares of the highest filled and the lowest empty state are means over any states that are degenerate with them. Those within 0.3 eV can differ, since a flatter band nearby can outweigh that state.", "The rest of the states lies in shells that aren't named, such as most elements' outer s, or in no orbital, as between the atoms. Most metals' empty p shells aren't projected on, so their neighbours' counts and shares take in part of that weight.", "These states are calculated without spin–orbit coupling, which would split Sn 5p and Te 5p.", "The remaining notes are on the crystal's structure and ground state.", "r²SCAN+rVV10 puts Cu's and Ag's filled d levels too high, so such a compound's gap is typically 0.6 to 1.1 eV too narrow, and can close."], "values": {"filled_shells": {"Ag 4d": {"electrons_per_atom": 9.9, "centre_eV": -4.39, "lower_mark_eV": -5.2, "upper_mark_eV": -2.9}, "Sn 5s": {"electrons_per_atom": 1.9, "centre_eV": -6.17, "lower_mark_eV": -9.0, "upper_mark_eV": -1.3}, "Sn 5p": {"electrons_per_atom": 2.0, "centre_eV": -3.54, "lower_mark_eV": -10.1, "upper_mark_eV": -1.1}, "As 4s": {"electrons_per_atom": 1.9, "centre_eV": -10.75, "lower_mark_eV": -13.6, "upper_mark_eV": -3.5}, "As 4p": {"electrons_per_atom": 3.0, "centre_eV": -4.0, "lower_mark_eV": -9.1, "upper_mark_eV": -1.6}, "Te 5s": {"electrons_per_atom": 1.8, "centre_eV": -11.08, "lower_mark_eV": -12.8, "upper_mark_eV": -6.5}, "Te 5p": {"electrons_per_atom": 4.3, "centre_eV": -2.67, "lower_mark_eV": -5.9, "upper_mark_eV": -0.7}}, "shares_within_0.3_eV_of_the_valence_band_top_percent": {"Te 5p": 74, "Sn 5s": 9, "Ag 4d": 4, "Sn 5p": 3, "As 4s": 3, "As 4p": 3, "Te 5s": 1, "the rest": 3}, "shares_within_0.3_eV_of_the_conduction_band_bottom_percent": {"Sn 5p": 41, "As 4p": 23, "Te 5p": 23, "Te 5s": 4, "Ag 4d": 2, "Sn 5s": 1, "As 4s": 1, "the rest": 7}, "shares_of_the_highest_filled_state_percent": {"Te 5p": 75, "Sn 5s": 10, "As 4s": 5, "Ag 4d": 4, "Sn 5p": 2, "As 4p": 2, "the rest": 2}, "shares_of_the_lowest_empty_state_percent": {"Sn 5p": 44, "Te 5p": 25, "As 4p": 21, "Ag 4d": 3, "As 4s": 1, "Te 5s": 1, "the rest": 5}}, "structure": {"cell": {"a": 8.567, "b": 4.177, "c": 9.691, "beta": 102.17}, "sites": [["Ag", "2e", 0.07, 0.25, 0.0906], ["Sn", "2e", 0.2111, 0.25, 0.7796], ["As", "2e", 0.6828, 0.25, 0.6139], ["Te", "2e", 0.1002, 0.25, 0.3812], ["Te", "2e", 0.5656, 0.25, 0.338], ["Te", "2e", 0.7236, 0.25, 0.9823]], "relaxed_in": "r²SCAN+rVV10", "starting_structure": "a calculated one from the Alexandria database"}, "ground_state": {"method": "r²SCAN+rVV10", "program": "our DFT code", "energy_above_hull_meV_per_atom": 70, "magnetic_order": "none"}, "run_times": {"this_property": ["Our DFT code, r²SCAN+rVV10 single point with density of states (12 atoms, 84 k-points, 546-point k-mesh for the density of states): 37 s on 16 vCPUs (AMD EPYC)."]}}